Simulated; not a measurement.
{"formula": "Zr4IrPt", "space_group": "P4/mcc", "property": "electric field gradients and quadrupole couplings", "method": {"name": "r²SCAN", "program": "dft", "known_error": "These runs use's own PAW data, which differ from the ground state's."}, "notes": ["The gradients are for atoms at rest. Vzz is the tensor's principal value of largest size. A coupling is the size of eQVzz/h, for the isotope's tabulated quadrupole moment Q (Stone, IAEA, INDC(NDS)-0833, 2021).", "Spin–orbit coupling is left out, which can move the gradients at and beside Ir and Pt. In our tests it moved some heavy elements' by next to nothing, and Bi's in Bi₂Se₃ by over half.", "We haven't compared a gradient at Pt with measurement, so the known error doesn't cover it."], "caution": "Some of these results are doubtful; see the notes after them.", "values": {"sites": {"Zr": {"Vzz_1e21_V_per_m2": 9.24, "asymmetry": 0.69, "isotope": "91Zr", "quadrupole_coupling_size_MHz": 39.3, "highest_NQR_line_MHz": 10.9}, "Ir": {"Vzz_1e21_V_per_m2": -23.3, "asymmetry": 0.0, "Vzz_axis": "along c (towards a neighbouring Ir)", "isotope": "191Ir", "quadrupole_coupling_size_MHz": 460, "highest_NQR_line_MHz": 230}, "Pt": {"Vzz_1e21_V_per_m2": -9.09, "asymmetry": 0.0}}}, "structure": {"cell": {"a": 6.582, "c": 5.609}, "sites": [["Zr", "8m", 0.1599, 0.3311, 0], ["Ir", "2a", 0, 0, 0.25], ["Pt", "2c", 0.5, 0.5, 0.25]], "relaxed_in": "r²SCAN", "starting_structure": "a calculated one from the Alexandria database"}, "ground_state": {"method": "r²SCAN", "program": "dft", "energy_above_hull_meV_per_atom": 20, "magnetic_order": "none"}, "notes_on_the_results": {"notes": ["By Löwdin's projections in the DFT code, Ir's d orbitals hold 7.98 electrons, and dxy + dx²−y² − (dxz + dyz)/2 − dz² is +0.04, with z along the axis of Vzz. These counts move charge from anions to cations, so they compare only between sites with like neighbours, and to about 0.03 electron. A positive imbalance makes Vzz more positive, but uneven p orbitals, which aren't counted, often outweigh it.", "The gradient at Pt is what is left of large parts that cancel.", "The gradient at Ir is less sure than the known error says.", "At Zr and Pt, a coarser mesh of k-points may change the gradient by up to a quarter, or by 0.04 × 10²¹ V/m² where it is small."]}, "run_times": {"this_property": ["r²SCAN single point with electric field gradients (12 atoms, 768 k-points): 40 s on 4 vCPUs (Intel Xeon).", "r²SCAN single point with electric field gradients on a coarser k-mesh as a check (12 atoms, 360 k-points): 24 s on 4 vCPUs (Intel Xeon).", "r²SCAN single point (12 atoms, 360 k-points): 31 s on 4 vCPUs (AMD EPYC).", "Together these used 6.3 vCPU-minutes."]}}